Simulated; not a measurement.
{"formula": "LaZnInTe3", "space_group": "P2_1/m", "property": "relaxed structure and formation energy", "method": {"name": "r²SCAN+rVV10", "program": "dft"}, "notes": ["The values with spin–orbit coupling rest on a further run, with no atom moved. All the others leave it out.", "The hull is built from a list of measured and predicted phases of these elements, in the same method. Most of those were relaxed by a learned potential and then loosely by DFT, which in a few left the potential's cell as it was.", "A label such as Te1 counts that element's sites, in the structure's order.", "Our list of phases has no other structure of this formula, so none was compared.", "Without spin–orbit coupling, a narrow gap in r²SCAN+rVV10 of a compound of Sb, Te, Hg or Tl can be too wide as well as too narrow."], "caution": "Some of these results are doubtful; see the notes after them.", "values": {"formation_energy_eV_per_atom": -0.932, "energy_above_hull_meV_per_atom": 132, "cohesive_energy_eV_per_atom": 3.61, "band_gap_eV": 0.75, "gap_is_direct": false, "least_direct_gap_eV": 0.97, "density_g_per_cm3": 5.61, "volume_Å3_per_atom": 34.63, "magnetic_order": "none", "formation_energy_with_spin_orbit_eV_per_atom": -0.924, "band_gap_with_spin_orbit_eV": 0.69, "least_direct_gap_with_spin_orbit_eV": 0.91, "dimensions_of_bonding": 3, "is_polar": false, "nearest_neighbours_Å": {"Zn–Te": 2.65, "La–Te": 3.2, "In–Te": 3.3}, "neighbours": {"La": "6 Te (4 at 3.20, 1 at 3.23 and 1 at 3.28 Å) [LaTe₆ octahedron]", "Zn": "4 Te (1 at 2.65, 1 at 2.71 and 2 at 2.73 Å) and 2 Zn at 3.23 Å [ZnTe₄ tetrahedron, angles 104 to 114°]", "In": "7 Te at 3.30 to 3.72 Å", "Te1": "3 La (2 at 3.20 and 1 at 3.23 Å) and 2 In at 3.30 Å", "Te2": "3 Zn (1 at 2.71 and 2 at 2.73 Å), 1 La at 3.28 Å and 2 In at 3.72 Å", "Te3": "1 Zn at 2.65 Å, 2 La at 3.20 Å and 3 In (1 at 3.32 and 2 at 3.52 Å)"}, "shortest_distances_of_other_pairs_Å": {"La–Zn": 3.69}, "lowest_mixture_of_other_formulas": [{"formula": "LaInTe2", "space_group": "Amm2", "share_of_atoms": 0.667, "formation_energy_eV_per_atom": -1.328, "structure_is_from": "Alexandria"}, {"formula": "ZnTe", "space_group": "F-43m", "share_of_atoms": 0.333, "formation_energy_eV_per_atom": -0.534, "structure_is_from": "the Materials Project"}], "energy_above_that_mixture_meV_per_atom": 132}, "structure": {"cell": {"a": 9.597, "b": 4.447, "c": 9.994, "beta": 103.04}, "sites": [["La", "2e", 0.1707, 0.25, 0.155], ["Zn", "2e", 0.5854, 0.25, 0.6047], ["In", "2e", 0.6939, 0.25, 0.2121], ["Te", "2e", 0.0635, 0.25, 0.8248], ["Te", "2e", 0.3013, 0.25, 0.4879], ["Te", "2e", 0.5974, 0.25, 0.8718]], "relaxed_in": "r²SCAN+rVV10", "before_relaxation": {"source": "a calculated one from the Open Quantum Materials Database", "space_group": "P2_1/m", "cell": {"a": 8.885, "b": 4.483, "c": 11.125, "beta": 105.39}, "sites": [["La", "2e", 0.2008, 0.25, 0.1411], ["Zn", "2e", 0.5763, 0.25, 0.6092], ["In", "2e", 0.7624, 0.25, 0.2948], ["Te", "2e", 0.0537, 0.25, 0.844], ["Te", "2e", 0.2776, 0.25, 0.45], ["Te", "2e", 0.5347, 0.25, 0.8381]]}}, "notes_on_the_results": {"notes": ["DFT reaches this structure both by itself and after a learned potential has taken the relaxation's first steps. No distortion of lower symmetry was looked for, except any that an order of spins or orbitals brings, so the crystal may be unstable against one.", "The crystal's relaxation moved far from the starting structure.", "Through its 6 Te, La shares edges with 4 La, 2 Zn and 4 In, and corners with 1 Zn and 6 In. Through its 4 Te, Zn shares edges with 2 La, 2 Zn and 3 In, and corners with 1 La, 2 Zn (Zn–Te–Zn 109°) and 3 In. Through its 7 Te, In shares faces with 2 In, edges with 4 La, 3 Zn and 2 In, and corners with 6 La and 3 Zn.", "The formation energy is relative to double hcp La, hcp Zn, fcc In and trigonal Te.", "No moments survive from a start with parallel spins.", "The band gap is indirect, from a point near k = (0.48, 0, −0.3) to the zone-boundary point k = (0, 0, 0.5). The least direct gap lies at the zone-boundary point k = (0.5, 0, −0.5). Here k is in the reciprocal axes of the conventional cell."], "on_the_method": {"known_error": "On compounds with a large volume per atom in our tests, it missed measured formation enthalpies by 0.06 eV per atom and volumes by 1.7% on average. Its competing phases and elements may have used any of our builds. Put on one zero, their energies agreed within 0.13 meV per atom in nine of ten, but about one magnetic run in fifty ended in another state."}}, "run_times": {"relaxation_and_ground_state": ["The learned potential PET-MAD, first guess at the structure, which DFT may not use (12 atoms): 22 s on 4 vCPUs (AMD EPYC).", "r²SCAN+rVV10 single point, 3 runs (12 atoms): from 11 s (16 k-points) to 58 s (30 k-points, spin-polarised) on 4 vCPUs (Intel Xeon), summing to 2.1 min.", "r²SCAN+rVV10 single point (12 atoms, 96 k-points): 17 s on 16 vCPUs (Intel Xeon).", "r²SCAN+rVV10 relaxation, 3 runs (12 atoms): from 18 s (48 k-points, 7 steps) to 24 s (18 k-points, 11 steps) on 16 vCPUs (Intel Xeon), summing to 63 s.", "r²SCAN+rVV10 relaxation (12 atoms, 16 k-points, 5 steps): 25 s on 4 vCPUs (Intel Xeon).", "r²SCAN+rVV10 single point with band energies, 2 runs (12 atoms, 30 k-points): 15 s (bands at 32 k-points) and 17 s (bands at 70 k-points) on 16 vCPUs (Intel Xeon).", "r²SCAN+rVV10+SOC single point with band energies (12 atoms, 16 k-points, bands at 14 k-points): 55 s on 16 vCPUs (Intel Xeon).", "Together these used 56 vCPU-minutes."]}}